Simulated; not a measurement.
{"what": "The passage of one Re atom through graphene with a Stone–Wales defect.", "series": ["Metals through graphene with a Stone–Wales defect (the metal changes)", "Re through openings in graphene (the opening changes)", "Re through sheets with a Stone–Wales defect (the sheet changes)"], "method": "Plane-wave PAW DFT in our DFT code, with a smooth cutoff about 420 eV, Gaussian smearing of 0.05 eV, a dipole correction and a search for lower electronic states at each minimum and top. Structures, and every value that names no other method, are from r²SCAN+rVV10 on a shifted 2×2 k-mesh, at its own lattice constant. The values of HSE06+rVV10, rev-vdW-DF2, RPBE are single points at those structures, and not their own minima or saddles. HSE06's rVV10 has our DFT code's own fitted damping. RPBE has no dispersion. Each value under energies includes the change that r²SCAN+rVV10 gave on a shifted 4×4 k-mesh. The periodic cell is neutral, with one guest, and the sheet free-standing, with no substrate, metal film or field. Energies are static, with no zero-point or thermal terms, and with collinear spin and no spin–orbit coupling.", "search": "The learned potential PET-MAD-S 1.6 proposed the structures: it dropped the atom on up to ten spots of each face (or of one, where they're alike) and put it at 16 random places in the sheet, all within 2.5 Å of the defect's middle, and relaxed 13 ways through, of which 2 had their minima relaxed in DFT. The minima and tops given here were then relaxed in r²SCAN+rVV10, with every atom free and the cell fixed, the tops by a climbing elastic band. The atom was also dropped into the widest channel in r²SCAN+rVV10 itself. The path is the lowest over all those hops, which may be joined through copies by symmetry. Hops that looked far lower than the highest weren't climbed. No path was tried on which the atom stays behind in place of one of the sheet's, so a lower route may exist.", "lab_check": "The barriers are unchecked, as we found no measured one for a metal's passage through a known opening. Against related measurements, mostly on supported sheets or bulk crystals, r²SCAN+rVV10 missed two of our marks. Taking a top under the free atom's energy plus 0.3 eV as passable, it gave 4 of 5 reported outcomes (3 of them inferred with DFT's help), but not the only one that was blocked, Au at bilayer silica. For K on graphene it gave a binding 46% (0.46 eV) stronger, and a height just over 7% lower, than those on graphite, against marks of 25% and 7%. It met our marks on 6 bond lengths in graphene's holes (1.2% off on average; 4 are EXAFS fits of N-doped carbon powders) and on adatoms' sites and magnetism (5 of 6 right, but not Co's site).", "known_errors": "The search can miss a lower path or minimum. A second one, with other random starts and twice the effort, moved 5 of 58 random cases' barriers by over 0.1 eV: one down by 0.4 eV (53%), and four up by 8 to 14%. Another learned potential led DFT to a barrier over 0.1 eV lower in 2 of 27 (by 4 to 5%), and to such a deeper minimum in 1 of 28 (by 7% of its binding). Cells about twice as large moved 10 barriers by 0.05 eV on average (1.5% of their mean, but 45% of the smallest), and their binding energies by up to 7%, though the cases that depend most on the k-mesh weren't among them. In 4 cases VASP, on the same structures, differed by up to 0.02 eV in the barrier (at most 8%) and up to 0.13 eV in the binding energy (29% of that one).", "definitions": "A minimum counts if the guest has pulled none of the sheet's atoms from its place and lies within 3.3 Å of the defect's axis, or else only where no other was found. A landing is the lowest such one that an atom dropped from that side relaxed into, which can lie within the sheet, or at which the proposed paths stopped at over 0.5 Å from the middle on that side, if the way from there has the same top. A barrier is the path's top over that landing, so it leaves out the energy to get away again afterwards. The binding energy is the free atom's and the empty sheet's, less that of the deepest minimum that counts, which needn't lie on the path. A height is over the sheet's middle plane, as that lies about the atom. The solid metal is hcp Re.", "empty_sheet": {"cell": "C72", "unstrained_lattice_constant_A": 2.455, "faces_are_alike": true, "widest_straight_channel_radius_to_the_nuclei_A": 1.5, "buckling_A": 1.22, "cell_moment_muB": {"r²SCAN+rVV10": 0.0, "HSE06+rVV10": 0.0, "rev-vdW-DF2": 0.0, "RPBE": 0.0}, "work_function_of_the_upper_face_eV": 4.31, "about": "This is the lowest form that was found from starts near the plain cut. One whose atoms have hopped to other sites could be lower.", "largest_move_as_the_opening_relaxed_A": 0.65}, "free_atom_moment_muB": {"r²SCAN+rVV10": 5.0, "HSE06+rVV10": 5.0, "rev-vdW-DF2": 5.0, "RPBE": 5.0}, "outcome": "In its deepest minimum the guest has opened a bond of the sheet, and pushed one C 1.8 Å from its site. That minimum still counts, as each atom keeps at least half of its bonds.", "energies": {"barrier_from_above_eV": {"r²SCAN+rVV10": 3.34, "HSE06+rVV10": 3.25, "rev-vdW-DF2": 3.09, "RPBE": 3.21}, "binding_energy_eV": {"r²SCAN+rVV10": 2.88, "HSE06+rVV10": 2.3, "rev-vdW-DF2": 3.01, "RPBE": 2.12}, "top_over_the_free_atom_eV": {"r²SCAN+rVV10": 0.46, "HSE06+rVV10": 0.96, "rev-vdW-DF2": 0.07, "RPBE": 1.09}, "deepest_minimum_over_the_solid_metal_eV": {"r²SCAN+rVV10": 5.08}, "top_over_the_solid_metal_eV": {"r²SCAN+rVV10": 8.42}, "deepest_minimum_over_an_adatom_on_the_perfect_sheet_eV": {"r²SCAN+rVV10": -2.72, "HSE06+rVV10": -2.29, "rev-vdW-DF2": -2.96, "RPBE": -2.67}, "top_over_an_adatom_on_the_perfect_sheet_eV": {"r²SCAN+rVV10": 0.62, "HSE06+rVV10": 0.97, "rev-vdW-DF2": 0.12, "RPBE": 0.54}}, "agreement": {"barrier_from_above": "The 4 functionals span 0.25 eV (7% of r²SCAN+rVV10's value), and agree on the sign.", "binding_energy": "The 4 functionals span 0.89 eV (31% of r²SCAN+rVV10's value), and agree on the sign.", "top_over_the_free_atom": "The 4 functionals span 1.02 eV (222% of r²SCAN+rVV10's value), and agree on the sign."}, "rates": {"about": "log₁₀ of the passages a second of an atom at the upper landing, by Arrhenius's law with an assumed, and not calculated, attempt frequency of 10¹³ per second. It leaves out getting away on the far side, and the atom's leaving by easier ways.", "at_100_C": {"r²SCAN+rVV10": -32.1, "HSE06+rVV10": -30.9, "rev-vdW-DF2": -28.7, "RPBE": -30.4, "spread_in_decades": 3.4}, "at_400_C": {"r²SCAN+rVV10": -12.0, "HSE06+rVV10": -11.3, "rev-vdW-DF2": -10.1, "RPBE": -11.0, "spread_in_decades": 1.9}}, "landing_from_above": {"height_A": 1.24, "nearest_neighbours_A": {"C": [1.92, 1.93, 1.97, 1.97]}, "guest_hirshfeld_moment_muB": 0.74, "guest_bader_charge_e": 1.1, "sheet_bonds_opened": ["C–C from 1.47 to 2.50 Å", "C–C from 1.47 to 2.65 Å"], "largest_move_of_a_sheet_atom_A": 1.83, "cell_moment_muB": {"r²SCAN+rVV10": 1.0, "HSE06+rVV10": 1.0, "rev-vdW-DF2": 1.0, "RPBE": 1.0}, "work_function_of_the_upper_face_eV": 4.27}, "top_of_the_path": {"height_A": 1.26, "nearest_neighbours_A": {"C": [1.98, 2.08, 2.09, 2.16, 2.19, 2.23]}, "guest_hirshfeld_moment_muB": 0.92, "guest_bader_charge_e": 1.09, "sheet_bonds_opened": ["C–C from 1.47 to 2.33 Å"], "largest_move_of_a_sheet_atom_A": 1.56, "cell_moment_muB": {"r²SCAN+rVV10": 1.0, "HSE06+rVV10": 1.0, "rev-vdW-DF2": 1.0, "RPBE": 1.0}, "work_function_of_the_upper_face_eV": 4.06, "energy_of_bending_the_sheet_alone_eV": 7.43}, "path": {"about": "From above to below, in r²SCAN+rVV10, without the finer mesh. Energies count from the landing from above, and the images' include the smearing's entropy.", "steps": [{"minimum_eV": 0.0, "height_A": 1.24, "nearest_neighbours_A": {"C": [1.92, 1.93, 1.97, 1.97]}}, {"hop": "a copy of another by symmetry", "top_eV": 2.95, "images_height_A": [1.24, 1.24, 1.23, 1.42, 1.65, 1.69, 2.15, 1.87, 2.1], "images_eV": [0.0, 0.01, 0.37, 1.97, 2.3, 2.95, 1.76, 1.8, 1.7], "images_cell_moment_muB": [1.0, 1.0, 1.0, 1.0, 1.0, 1.0, 5.0, 5.0, 5.0]}, {"minimum_eV": 1.7, "height_A": 2.1, "nearest_neighbours_A": {"C": [2.18, 2.21]}}, {"hop": "climbed", "top_eV": 3.33, "images_height_A": [2.1, 1.69, 1.71, 1.26, 1.04, 0.74], "images_eV": [1.7, 1.84, 1.95, 3.33, 2.56, 2.57], "images_cell_moment_muB": [5.0, 3.0, 3.0, 1.0, 1.0, 3.0]}, {"minimum_eV": 2.57, "height_A": 0.74, "nearest_neighbours_A": {"C": [1.95, 1.95, 2.04, 2.05, 2.32, 2.32]}}, {"hop": "climbed", "top_eV": 2.92, "images_height_A": [0.74, 0.05, -0.59, -0.37, -1.24], "images_eV": [2.57, 2.92, 2.4, 1.17, 0.0], "images_cell_moment_muB": [3.0, 3.0, 1.0, 1.0, 1.0]}, {"minimum_eV": 0.0, "height_A": -1.24, "nearest_neighbours_A": {"C": [1.92, 1.93, 1.97, 1.97]}}], "crosses_this_far_from_the_axis_A": 0.2, "higher_paths_tops_eV": [3.67]}, "structures": {"about": "Cartesian positions in Å, from r²SCAN+rVV10, of the guest and of 24 of the sheet's atoms about its way.", "cell": [[14.728, 0.0, 0.0], [-7.364, 12.755, 0.0], [0.0, 0.0, 14.0]], "empty": ["C -0.31 -0.54 -0.22", "C 0.31 0.54 0.22", "C -1.68 2.41 0.21", "C -0.36 1.84 0.38", "C -1.77 3.87 0.25", "C 1.77 -3.87 -0.25", "C 0.36 -1.84 -0.38", "C 1.68 -2.41 -0.21", "C 1.77 0.61 0.38", "C 2.93 -0.25 0.21", "C 0.72 2.67 0.61", "C 1.95 1.96 0.61", "C 0.66 4.04 0.56", "C 2.92 -1.69 0.00", "C 4.24 0.40 0.25", "C 3.17 2.60 0.56", "C -4.24 -0.40 -0.25", "C -3.17 -2.60 -0.55", "C -2.93 0.25 -0.21", "C -1.77 -0.61 -0.38", "C -2.92 1.69 0.00", "C -0.66 -4.04 -0.55", "C -1.95 -1.96 -0.61", "C -0.72 -2.67 -0.61"], "landing_from_above": ["Re -0.95 0.53 1.86", "C 0.33 -0.92 1.46", "C 0.99 0.18 1.81", "C -1.84 2.53 0.31", "C -0.58 1.94 0.62", "C -1.86 3.93 0.06", "C 1.82 -3.90 0.03", "C 0.50 -2.00 0.65", "C 1.81 -2.52 0.39", "C 2.05 0.60 0.96", "C 3.09 -0.28 0.54", "C 0.66 2.58 0.36", "C 1.93 1.91 0.44", "C 0.62 3.94 -0.02", "C 3.02 -1.75 0.44", "C 4.29 0.39 0.14", "C 3.10 2.54 -0.01", "C -4.34 -0.36 0.05", "C -3.12 -2.50 -0.15", "C -3.12 0.32 0.32", "C -1.99 -0.50 0.61", "C -3.07 1.77 0.27", "C -0.66 -3.94 -0.18", "C -1.91 -1.85 0.19", "C -0.69 -2.59 0.19"], "top_of_the_path": ["Re -0.01 0.01 0.74", "C -0.13 -0.70 -1.22", "C 0.62 0.44 -1.31", "C -1.80 2.48 -0.08", "C -0.55 1.83 0.16", "C -1.82 3.90 -0.01", "C 1.79 -3.87 -0.15", "C 0.42 -1.84 -0.42", "C 1.75 -2.46 -0.36", "C 1.79 0.52 -0.34", "C 3.01 -0.30 -0.31", "C 0.65 2.57 0.26", "C 1.87 1.86 0.18", "C 0.62 3.96 0.32", "C 2.99 -1.73 -0.37", "C 4.25 0.38 -0.13", "C 3.10 2.52 0.29", "C -4.25 -0.37 -0.16", "C -3.11 -2.52 0.20", "C -2.99 0.31 -0.27", "C -1.75 -0.50 -0.27", "C -3.01 1.74 -0.22", "C -0.63 -3.96 0.26", "C -1.89 -1.86 0.08", "C -0.68 -2.58 0.09"]}, "run_times": ["relaxation with r²SCAN+rVV10 in our DFT code (2 atoms): 4 s on 8 vCPUs (AMD EPYC).", "starting structures, relaxed by the learned potential PET-MAD-S 1.6 (72 atoms): 119 s on 4 vCPUs (AMD EPYC).", "r²SCAN+rVV10 relaxations in our DFT code, with searches for lower electronic states, 17 runs (72 to 73 atoms): 77 to 929 s each on 16 vCPUs (AMD EPYC, AMD EPYC 9755, Intel Xeon).", "a search for resting places and paths, by the learned potential PET-MAD-S 1.6 (73 atoms): 1,356 s on 8 vCPUs (AMD EPYC).", "r²SCAN+rVV10 climbing elastic band in our DFT code, with a search for lower electronic states at its top, 6 runs (73 atoms): 681 to 3,517 s each on 16 vCPUs (AMD EPYC, Intel Xeon).", "single points in our DFT code, with searches for lower electronic states, by r²SCAN+rVV10, rev-vdW-DF2, RPBE, 4 runs (1 to 73 atoms): 47 to 1,204 s each on 16 vCPUs (AMD EPYC, Intel Xeon).", "HSE06+rVV10 single point in our DFT code, started from r²SCAN+rVV10's, with searches for lower electronic states, 2 runs (73 atoms): 27 to 42 s each on one H100.", "single points in our DFT code, with searches for lower electronic states, by r²SCAN+rVV10 (72 atoms): 372 s on 16 vCPUs (Intel Xeon).", "HSE06+rVV10 single point in our DFT code, started from r²SCAN+rVV10's, with searches for lower electronic states, 2 runs (1 to 72 atoms): 14 to 25 s each on one H200.", "r²SCAN+rVV10 relaxation of the solid metal in our DFT code (2 atoms): 32 s on 8 vCPUs (AMD EPYC)."]}